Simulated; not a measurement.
{"formula": "Na3DyI6", "space_group": "C2", "property": "electric field gradients and quadrupole couplings", "method": {"name": "r²SCAN+rVV10", "program": "our DFT code", "known_error": "In our tests on 74 crystals, 83 quadrupole couplings of various elements lay typically 10% from the measured ones, and within 25% four times in five, though small ones can be far off."}, "notes": ["The gradients are for atoms at rest. Vzz is the tensor's principal value of largest size. A coupling is the size of eQVzz/h, for the isotope's tabulated quadrupole moment Q (Stone, IAEA, INDC(NDS)-0833, 2021). A site's number counts its element's sites in the structure's order.", "Spin–orbit coupling is left out, which can move the gradients at and beside I. In our tests it moved some heavy elements' by next to nothing, and Bi's in Bi₂Se₃ by over half.", "Any hyperfine field from the 4f moments of Dy is left out.", "The remaining notes are on the crystal's structure and ground state.", "Dy is calculated as trivalent, with its 4f electrons held in the core, so their moment and levels are left out. Its PAW file is pslibrary's, regenerated with an added f projector that was set by agreement with VASP.", "The gap in r²SCAN+rVV10 is usually too narrow, but the 4f levels that are left out, above all Pr's and Tb's, can really lie inside a wide gap, and make the real one narrower still.", "With spin–orbit coupling a gap in r²SCAN+rVV10 is usually too narrow, so it needn't be nearer the real one than the gap without.", "The ground state's values with spin–orbit coupling are our DFT code's without it, plus the changes that VASP finds in r²SCAN, since our DFT code can't add it with our PAW files that hold 4f electrons in the core."], "caution": "Some of these results are doubtful; see the notes after them.", "structure": {"cell": {"a": 7.747, "b": 13.344, "c": 7.688, "beta": 110.06}, "sites": [["Na", "2a", 0, 0, 0], ["Na", "2a", 0, 0.3352, 0], ["Na", "2b", 0, 0.8384, 0.5], ["Dy", "2a", 0, 0.6671, 0], ["I", "4c", 0.2433, 0.8264, 0.247], ["I", "4c", 0.2369, 0.6675, 0.7578], ["I", "4c", 0.2431, 0.5083, 0.2466]], "relaxed_in": "r²SCAN+rVV10", "starting_structure": "a guess, made by putting other elements into another crystal's structure, and relaxing or resizing it with learned potentials"}, "values": {"sites": {"Na1": {"Vzz_1e21_V_per_m2": 0.043, "asymmetry": 0.57, "isotope": "23Na", "quadrupole_coupling_size_MHz": 0.109, "highest_NQR_line_MHz": 0.057}, "Na2": {"Vzz_1e21_V_per_m2": 0.2, "asymmetry": 0.32, "isotope": "23Na", "quadrupole_coupling_size_MHz": 0.505, "highest_NQR_line_MHz": 0.257}, "Na3": {"Vzz_1e21_V_per_m2": -0.195, "asymmetry": 0.37, "isotope": "23Na", "quadrupole_coupling_size_MHz": 0.49, "highest_NQR_line_MHz": 0.251}, "Dy": {"Vzz_1e21_V_per_m2": null}, "I1": {"Vzz_1e21_V_per_m2": 9.17, "asymmetry": 0.94, "Vzz_axis": "towards a neighbouring Dy", "isotope": "127I", "quadrupole_coupling_size_MHz": 153, "highest_NQR_line_MHz": 40.7}, "I2": {"Vzz_1e21_V_per_m2": 8.72, "asymmetry": 0.98, "isotope": "127I", "quadrupole_coupling_size_MHz": 145, "highest_NQR_line_MHz": 38.5}, "I3": {"Vzz_1e21_V_per_m2": 15.9, "asymmetry": 0.03, "Vzz_axis": "along its bonds to Dy and Na", "isotope": "127I", "quadrupole_coupling_size_MHz": 264, "highest_NQR_line_MHz": 79.2}}}, "ground_state": {"method": "r²SCAN+rVV10", "program": "our DFT code", "energy_above_hull_meV_per_atom": 9, "magnetic_order_without_4f_moments": "none"}, "notes_on_the_results": {"notes": ["In 10²¹ V/m², Vzz comes out as −1.69 (asymmetry 0.67) at Dy. That isn't given as a value, since the 4f electrons are frozen as a round shell, which leaves out their own gradient.", "By Löwdin's projections, I1's p orbital along the axis of Vzz holds 1.77 electrons, and the two across it 1.87 each on average; I2's p orbital along the axis of Vzz holds 1.77 electrons, and the two across it 1.87 each on average; I3's p orbital along the axis of Vzz holds 1.76 electrons, and the two across it 1.88 each on average. These counts move charge from anions to cations, so they compare only between sites with like neighbours, and to about 0.03 electron. In our tests an imbalance of under 0.2 electron followed the gradient poorly.", "Where the asymmetry is near 1, Vzz's sign and axis say little.", "The remaining notes are on the crystal's structure and ground state.", "Learned potentials relaxed some other structures of this formula and put them higher, and DFT didn't calculate them, so one may still be lower.", "The ground state's band edges weren't searched for again with spin–orbit coupling, so its gap with that may be too wide."]}, "run_times": {"this_property": ["Our DFT code, r²SCAN+rVV10 single point with electric field gradients (10 atoms, 5×5×5 k-mesh): 20 s on 16 vCPUs (Intel Xeon).", "Our DFT code, r²SCAN+rVV10 single point (10 atoms, 5×5×5 k-mesh): 31 s on 16 vCPUs (Intel Xeon).", "Together these used 14 vCPU-minutes."]}}